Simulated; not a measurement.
{"formula": "Y2NiPtSi4", "space_group": "Amm2", "property": "optical response and colour of a metal", "method": {"name": "r²SCAN", "program": "dft", "known_error": "In our tests on 21 metals, its reflectance near 633 nm missed the measured one by 4 percentage points in the median, but by 19 to 28 in copper, TiN and AuAl₂, and in an earlier test by 38 in VN."}, "notes": ["The spectrum is that of independent particles, without local fields or spin–orbit coupling. The free electrons' damping isn't calculated, but taken as 0.1 eV. The transitions between bands are smeared by 0.1 eV, and their lifetimes, which would smooth peaks and dips, are left out.", "A reflectance is a flat surface's at normal incidence, and the colour is that of its mirror reflection in daylight. They and ε are means over polarisations. The film is free-standing and has that mean ε, and the sunlight is AM1.5G. The sphere is far smaller than the wavelength, and a value for a range is a mean over photon energy.", "The lowest plasmon is taken as the first energy at which ε₁ rises through zero with an ε₂ under 2, or under 5 if that zero is sharp. The strongest peak of energy loss can lie far higher. Over 8 eV ε₁ often grazes zero, so the plasmon can be many eV wide, and another zero could have counted. Its energy hasn't been tested against measurement."], "values": {"unscreened_plasma_energy_of_free_electrons_eV": 4.63, "least_unscreened_plasma_energy_over_polarisations_eV": 3.63, "polarisation_of_plasmon_and_onset": "along b", "lowest_plasmon_eV": 17.38, "interband_onset_eV": null, "reflectance_percent": {"450 nm": 44, "550 nm": 49, "633 nm": 50, "650 nm": 50}, "permittivity_at_633_nm": {"ε1": 0.84, "ε2": 16}, "interband_ε2": {"0.5 eV": 58, "0.75 eV": 36, "1 eV": 26, "1.25 eV": 19, "1.5 eV": 17, "2 eV": 16, "3 eV": 14, "5 eV": 8.5}, "colour_CIELAB": {"L*": 75, "a*": 0, "b*": 4, "C*": 4}, "sunlight_absorbed_by_an_opaque_piece_percent": 44, "daylight_through_a_10_nm_film_percent": 29, "width_of_hyperbolic_range_eV": 0.0, "absorption_of_a_small_sphere_in_water_um2_per_um3": {"400 to 700 nm": 16, "700 to 1350 nm": 7.0}, "mean_interband_ε2_from_800_to_2500_nm": 29}, "structure": {"cell": {"a": 4.044, "b": 4.04, "c": 16.731}, "sites": [["Y", "2a", 0, 0, 0], ["Y", "2b", 0.5, 0, 0.2057], ["Ni", "2a", 0, 0, 0.7764], ["Pt", "2b", 0.5, 0, 0.4244], ["Si", "2a", 0, 0, 0.3441], ["Si", "2a", 0, 0, 0.6413], ["Si", "2b", 0.5, 0, 0.5663], ["Si", "2b", 0.5, 0, 0.8436]], "relaxed_in": "r²SCAN", "starting_structure": "a calculated one from the Open Quantum Materials Database"}, "ground_state": {"method": "r²SCAN", "program": "dft", "energy_above_hull_meV_per_atom": 11, "magnetic_order": "none"}, "notes_on_the_results": {"notes": ["The free electrons' plasma energy is 4.63 eV (5.0 along a, 5.2 along b and 3.6 along c). The plasmon is given for light polarised along b, where the crystal conducts best. That polarisation's ε₁ first rises through zero at 1.46 eV, but with an ε₂ of 16 that is too damped to count as a plasmon. The lowest zero that is sharp, or has little loss, is the plasmon at 17.38 eV.", "For light polarised along b, the ε₂ of the transitions between bands is already over 1 at 0.3 eV, the lowest energy that is looked at, so no onset is given. A clear window, in which it stays under 1 just above the plasmon, is looked for only where the plasmon lies under 5 eV.", "At 633 nm, by axis, ε is −3.9 + 17i along a, 1.7 + 14i along b and 4.7 + 17i along c. Depending on the polarisation, it reflects 56% along a, 45% along b and 47% along c, a contrast of 11 points.", "The absorption of a small sphere of it in water has no strong, clear peak between 0.5 and 5 eV, but rises to 56 μm² per μm³ by 5 eV. The sphere's plasmon needs ε₁ near −3.5 and a small ε₂.", "From 1.37 eV to 2.72 eV, ε₁ is negative for one polarisation and positive for another, and that is the widest of several such stretches. But to count as hyperbolic it has to be larger in size than ε₂ in both, and no such range is 0.05 eV wide. Within that stretch it comes nearest at 1.65 eV, where ε is −8.1 + 18i along a, 0.16 + 16i along b and 5.3 + 17i along c."]}, "run_times": {"this_property": ["r²SCAN single point with independent-particle optics (8 atoms, 540 k-points, 270-point k-mesh for the optics, 99 bands, k·p interpolation between the k-points): 92 s on 4 vCPUs (AMD EPYC)."]}}